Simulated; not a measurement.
{"formula": "RbK(OH)2", "space_group": "I4/m", "property": "effective masses", "method": {"name": "r²SCAN without spin–orbit coupling or phonons, as the bare bands' conductivity masses, averaged over each edge's carriers at 300 K", "program": "The DFT code and BoltzTraP2 26.3.1", "known_error": "We have no test on bands as narrow as its holes', whose masses depend strongly on the functional, and whose real carriers often hop as small polarons, while in our tests the electrons' masses of 12 semiconductors were 8% off HSE06's."}, "notes": ["A carrier's mass is the harmonic mean over directions.", "The distance to the next band is the least at one k-point, among the states within 0.1 eV of the edge.", "Coordinates of k are in the reciprocal axes of the conventional cell.", "The remaining notes are on the crystal's structure and ground state.", "The gap in r²SCAN is typically 20 to 30% too narrow, by our tests."], "structure": {"cell": {"a": 6.761, "c": 7.449}, "sites": [["Rb", "4e", 0, 0, 0.2168], ["K", "4d", 0, 0.5, 0.25], ["O", "8h", 0.2207, 0.3187, 0], ["H", "8h", 0.2756, 0.6428, 0]], "relaxed_in": "r²SCAN", "starting_structure": "a calculated one, made by putting other elements into a structure from the Materials Project or the Crystallography Open Database and relaxing it with the learned potential PET-OMat"}, "values": {"electron_mass_mₑ": 0.44, "electron_masses_by_direction_mₑ": {"in the ab plane": 0.43, "along c": 0.45}, "electron_density_of_states_mass_mₑ": 0.43, "effective_density_of_conduction_states_at_300_K_per_cm3": 7.1e+18, "conduction_bottom_at": "Γ", "distance_to_the_next_conduction_band_eV": 1.89, "hole_mass_mₑ": 13, "hole_masses_by_direction_mₑ": {"in the ab plane": 11, "along c": 19}, "hole_density_of_states_mass_mₑ": 13, "effective_density_of_valence_states_at_300_K_per_cm3": 1.2e+21, "valence_top_at": "near k = (0, 0, 0.19)", "distance_to_the_next_valence_band_eV": 0.05}, "ground_state": {"method": "r²SCAN", "program": "dft", "energy_above_hull_meV_per_atom": 27, "magnetic_order": "none"}, "notes_on_the_results": {"notes": ["The valence band comes within 0.02 eV of its top at Γ too."]}, "run_times": {"this_property": ["r²SCAN single point with band energies, 4 runs (12 atoms, 4×4×4 k-mesh): from 3 s (bands at 24 k-points) to 12 s (bands at 75 k-points) on 4 vCPUs, summing to 31 s.", "r²SCAN single point with band energies, 3 runs (12 atoms, 4×4×4 k-mesh): from 7 s (bands at 234 k-points) to 9 s (bands at 320 k-points) on 16 vCPUs (Intel Xeon), summing to 23 s.", "BoltzTraP2, band interpolation and Boltzmann transport (12 atoms, 9 bands, 355 irreducible k-points): 20 s on 4 vCPUs (AMD EPYC).", "Together these used 9.5 vCPU-minutes."]}}